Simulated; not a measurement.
{"formula": "YAgGa", "space_group": "P-62m", "property": "relaxed structure and formation energy", "method": {"name": "r²SCAN", "program": "dft", "known_error": "On alloys and other crystals with few anions or none in our tests, it missed measured formation enthalpies by 0.05 eV per atom and volumes by 1.5% on average. Its competing phases and elements may have used any of our builds. Put on one zero, their energies agreed within 0.13 meV per atom in nine of ten, but about one magnetic run in fifty ended in another state."}, "notes": ["A learned potential took the relaxation's first steps, and DFT finished it. No distortion of lower symmetry was looked for, except any that an order of spins or orbitals brings, so the crystal may be unstable against one.", "The hull is built from a list of measured and predicted phases of these elements, in the same method. Most of those were relaxed by a learned potential and then loosely by DFT, which in a few left the potential's cell as it was.", "In our tests the cohesive energies of 22 transition metals missed by 0.4 eV per atom on average, and a compound carries its elements' errors in proportion.", "The states at the Fermi level are averaged over about 0.1 eV.", "A label such as Ga1 counts that element's sites, in the structure's order.", "The formation energy is relative to hcp Y (ferromagnetic in r²SCAN, unlike the real metal; the moments lower that metal by about 40 meV per Y atom), fcc Ag and α-Ga."], "values": {"formation_energy_eV_per_atom": -0.541, "energy_above_hull_meV_per_atom": 32, "cohesive_energy_eV_per_atom": 3.82, "band_gap_eV": 0.0, "states_at_fermi_level_per_eV_per_atom": 0.57, "unenhanced_sommerfeld_coefficient_mJ_per_K2_per_mol_of_atoms": 1.35, "density_g_per_cm3": 7.07, "volume_Å3_per_atom": 20.86, "magnetic_order": "none", "dimensions_of_bonding": 3, "is_polar": false, "nearest_neighbours_Å": {"Ag–Ga": 2.74, "Y–Ga": 3.01}, "neighbours": {"Y": "5 Ga (4 at 3.01 and 1 at 3.02 Å) and 6 Ag (2 at 3.20 and 4 at 3.37 Å)", "Ag": "4 Ga (2 at 2.74 and 2 at 2.76 Å), 2 Ag at 3.02 Å and 6 Y (2 at 3.20 and 4 at 3.37 Å)", "Ga1": "6 Ag at 2.74 Å and 3 Y at 3.02 Å", "Ga2": "3 Ag at 2.76 Å and 6 Y at 3.01 Å"}, "shortest_distances_of_other_pairs_Å": {"Y–Y": 3.71}, "lowest_mixture_of_other_formulas": [{"formula": "YAg2", "space_group": "I4/mmm", "share_of_atoms": 0.5, "formation_energy_eV_per_atom": -0.315, "structure_is_from": "the Materials Project"}, {"formula": "YGa2", "space_group": "P6/mmm", "share_of_atoms": 0.5, "formation_energy_eV_per_atom": -0.773, "structure_is_from": "the Materials Project"}], "energy_above_that_mixture_meV_per_atom": 3}, "structure": {"cell": {"a": 7.155, "c": 4.233}, "sites": [["Y", "3f", 0.4219, 0, 0], ["Ag", "3g", 0.7567, 0, 0.5], ["Ga", "1a", 0, 0, 0], ["Ga", "2d", "1/3", "2/3", 0.5]], "relaxed_in": "r²SCAN", "before_relaxation": {"source": "a calculated one from the Alexandria database", "space_group": "P-62m", "cell": {"a": 7.195, "c": 4.262}, "sites": [["Y", "3f", 0.4199, 0, 0], ["Ag", "3g", 0.7553, 0, 0.5], ["Ga", "1a", 0, 0, 0], ["Ga", "2d", "1/3", "2/3", 0.5]]}}, "notes_on_the_results": {"notes": ["The crystal lies 32 meV per atom above another structure of this formula, one built by analogy with a form of CeAgGa, in space group Imm2. That structure has a formation energy of −0.573 eV per atom and 20.9 Å³ per atom, and is listed with 6 atoms in its primitive cell. On its own mesh of k-points, that structure's gap is zero in r²SCAN.", "No lower state came from starting with parallel or opposed spins."]}, "run_times": {"relaxation_and_ground_state": ["The learned potential PET-MAD, first guess at the structure, which DFT may not use (9 atoms): 15 s on 4 vCPUs (AMD EPYC).", "r²SCAN single point, 11 runs: from 6 s (9 atoms, 250 k-points, light settings) to 49 s (18 atoms, 5×5×5 k-mesh, spin-polarised, light settings) on 4 vCPUs, summing to 5.2 min.", "r²SCAN single point, 3 runs (18 atoms, spin-polarised, light settings): from 40 s (162 k-points) to 66 s (180 k-points) on 16 vCPUs (Intel Xeon), summing to 2.7 min.", "r²SCAN relaxation (9 atoms, 243 k-points, 5 steps): 31 s on 4 vCPUs (Intel Xeon).", "r²SCAN single point with band energies (9 atoms, 324 k-points, bands at 120 k-points): 23 s on 16 vCPUs (Intel Xeon).", "Together these used 74 vCPU-minutes."]}}